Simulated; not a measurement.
{"formula": "C24H12Cl4N4O2S8", "space_group": "P-1", "property": "optical response and colour of a metal", "method": {"name": "r²SCAN+rVV10", "program": "dft", "known_error": "In our tests on 21 metals, its reflectance near 633 nm missed the measured one by 4 percentage points in the median, but by 19 to 28 in copper, TiN and AuAl₂, and in an earlier test by 38 in VN."}, "notes": ["The spectrum is that of independent particles, without local fields or spin–orbit coupling. The free electrons' damping isn't calculated, but taken as 0.1 eV. The transitions between bands are smeared by 0.1 eV, and their lifetimes, which would smooth peaks and dips, are left out.", "A reflectance is a flat surface's at normal incidence, and the colour is that of its mirror reflection in daylight. They and ε are means over polarisations. The film is free-standing and has that mean ε, and the sunlight is AM1.5G. The sphere is far smaller than the wavelength, and a value for a range is a mean over photon energy.", "The lowest plasmon is taken as the first energy at which ε₁ rises through zero with an ε₂ under 2, or under 5 if that zero is sharp. The strongest peak of energy loss can lie far higher."], "caution": "Some of these results are doubtful; see the notes after them.", "structure": {"cell": {"a": 3.66, "b": 12.116, "c": 15.585, "alpha": 94.49, "beta": 95.04, "gamma": 98.54}, "sites": [["C", "2i", 0.0239, 0.1149, 0.2844], ["C", "2i", 0.0905, 0.0374, 0.6549], ["C", "2i", 0.1364, 0.1909, 0.222], ["C", "2i", 0.1569, 0.9521, 0.5974], ["C", "2i", 0.1857, 0.3043, 0.23], ["C", "2i", 0.3069, 0.6978, 0.1478], ["C", "2i", 0.3335, 0.5752, 0.5573], ["C", "2i", 0.3508, 0.2508, 0.0779], ["C", "2i", 0.3646, 0.8102, 0.1542], ["C", "2i", 0.4015, 0.466, 0.5796], ["C", "2i", 0.4493, 0.6057, 0.475], ["C", "2i", 0.4683, 0.2508, 0.9966], ["H", "2i", 0.1198, 0.7764, 0.6132], ["H", "2i", 0.1321, 0.355, 0.2867], ["H", "2i", 0.1193, 0.126, 0.6471], ["H", "2i", 0.2088, 0.6475, 0.198], ["H", "2i", 0.2493, 0.9517, 0.5337], ["H", "2i", 0.3127, 0.8658, 0.2083], ["O", "2i", 0.1802, 0.6379, 0.606], ["N", "2i", 0.0212, 0.0049, 0.2715], ["N", "2i", 0.083, 0.8558, 0.6367], ["S", "2i", 0.2175, 0.1262, 0.1229], ["S", "2i", 0.3274, 0.3719, 0.1431], ["S", "2i", 0.3894, 0.6281, 0.0519], ["S", "2i", 0.4834, 0.1264, 0.9343], ["Cl", "2i", 0.2919, 0.4316, 0.6804], ["Cl", "2i", 0.3929, 0.7381, 0.4496]], "relaxed_in": "r²SCAN+rVV10", "starting_structure": "a measured one from the Crystallography Open Database"}, "values": {"unscreened_plasma_energy_of_free_electrons_eV": 1.02, "least_unscreened_plasma_energy_over_polarisations_eV": 0.05, "polarisation_of_plasmon_and_onset": "in the direction in which the crystal conducts best", "lowest_plasmon_eV": 0.91, "interband_onset_eV": 1.27, "width_of_clear_window_above_plasmon_eV": 0.36, "reflectance_percent": {"450 nm": 18, "550 nm": 17, "633 nm": 14, "650 nm": 13}, "permittivity_at_633_nm": {"ε1": 5.0, "ε2": 0.14}, "interband_ε2": {"0.5 eV": 0.09, "0.75 eV": 0.06, "1 eV": 0.04, "1.25 eV": 1.2, "1.5 eV": 2.0, "2 eV": 0.17, "3 eV": 3.4, "5 eV": 1.4}, "colour_CIELAB": {"L*": 47, "a*": -2, "b*": -4, "C*": 4}, "sunlight_absorbed_by_an_opaque_piece_percent": 82, "daylight_through_a_10_nm_film_percent": 83, "width_of_hyperbolic_range_eV": 0.62, "absorption_of_a_small_sphere_in_water_um2_per_um3": {"400 to 700 nm": 4.7, "700 to 1350 nm": 2.1}, "mean_interband_ε2_from_800_to_2500_nm": 0.76}, "ground_state": {"method": "r²SCAN+rVV10", "program": "dft", "energy_above_hull_meV_per_atom": 344, "magnetic_order": "none"}, "notes_on_the_results": {"notes": ["The free electrons' plasma energy is 1.02 eV (1.7 along a, 0.3 nearly perpendicular to the ac plane and 0.0 perpendicular to the ab plane). The plasmon is given for light polarised in the direction in which the crystal conducts best. With the transitions between bands, the lowest plasmon lies at 0.91 eV, where that polarisation's ε₁ rises through zero and ε₂, with the free electrons' part, is 0.41.", "Up to 8 eV, the mean ε₂ of the transitions between bands has 6 peaks, of which the lowest in energy and the most prominent are 3.1 at 1.4 eV, 4.2 at 3.5 eV, 1.9 at 4.2 eV and 2.9 at 5.8 eV. For light polarised in the direction in which the crystal conducts best, the ε₂ of the transitions between bands first reaches 1 at 1.27 eV. It stays under 1 from the plasmon up to 1.27 eV, which is a clear window of 0.36 eV.", "At 633 nm, by axis, ε is 2.3 + 0.12i at 18° from a, 5.6 + 0.10i at 31° from c and 7.2 + 0.19i at 25° from b. Depending on the polarisation, the reflectance runs from 4 to 21%, a contrast of 17 points.", "Between 0.5 and 5 eV, a small sphere of it in water absorbs with its most prominent peak at 3.68 eV, where its cross-section for each volume is 45 μm² per μm³ and ε is −2.5 + 2.6i for the polarisation that absorbs most. The sphere's plasmon needs ε₁ near −3.5 and a small ε₂.", "From 0.3 eV, the lowest energy that is looked at, to 0.92 eV the crystal is hyperbolic: ε₁ is negative for one polarisation and positive for another, and in both larger in size than ε₂. The loss matters least at 0.57 eV, where ε is −5.9 + 1.6i nearly perpendicular to the bc plane and 6.4 + 0.09i at 16° from c. Its upper end is set by the negative ε₁, and just beyond it ε is −0.30 + 0.35i at 15° from a.", "Its free electrons move almost only along one direction. Such a metal often opens a gap by a Peierls distortion, which needs a larger cell or less symmetry than the relaxation allows.", "The remaining notes are on the crystal's structure and ground state.", "Its volume ends 5% smaller than in the measured structure from which it began. The calculation leaves out thermal and zero-point expansion.", "The ground state's Fermi level lies about 0.6 eV below a gap of about 1.1 eV, with 2 holes between them for every 54 atoms."]}, "run_times": {"this_property": ["r²SCAN+rVV10 single point with independent-particle optics (54 atoms, 96 k-points, 323 bands, k·p interpolation between the k-points): 7.5 min on 16 vCPUs (Intel Xeon)."]}}